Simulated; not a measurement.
{"series": "The ions of MoO(NH2)ₙ, in the gas", "what_changes": "the number of NH2 ligands, n", "about": "These values are gathered from the members' own records, and the series may have further members that aren't given here. A pair of members is compared in the methods that have both. The methods disagree on it if two put it in opposite orders, each by more than any stated margin, and it's otherwise too close to tell if one is within that margin. Signs are counted likewise. A percentage is null where the mean size is within the margin. Agreement between methods doesn't show that they're right.", "quantities": [{"quantity": "the vertical ionisation energy, in eV", "methods_and_checks": ["Single points in PySCF, in a triple-zeta basis with diffuse functions (quadruple zeta for CCSD(T)), on ωB97X-D3(BJ) structures, with a shared spin–orbit shift and, unless the value is vertical, zero-point energy. A member may never have been made. The check that follows covers only the members that are marked as within it. On 24 measured vertical ionisation energies of transition metals' compounds (d⁰ and d¹⁰ halides and oxides, metallocenes and two carbonyls), ωB97M-V is off by a mean of 0.22 eV (2.3%), which passes the limit of 5% that was set beforehand, as do its trends."], "members": [{"member": "MoO", "note": "In the reference determinant of B2GP-PLYP-D3(BJ), MoO⁺ at the neutral's structure is a mixture of spins (⟨S²⟩ is 4.06, against 3.75 for a pure quartet), which makes B2GP-PLYP-D3(BJ) less sure.", "ωB97M-V": 7.65, "PBE0-D3(BJ)": 7.73, "r²SCAN-D4": 7.72, "B2GP-PLYP-D3(BJ)": 7.6, "CCSD(T)": 7.46}, {"member": "MoO(NH2)", "ωB97M-V": 7.66, "PBE0-D3(BJ)": 7.76, "r²SCAN-D4": 7.82, "B2GP-PLYP-D3(BJ)": 7.58, "CCSD(T)": 7.72}, {"member": "MoO(NH2)2", "note": "The methods disagree on the spin of MoO(NH2)2: the triplet is lower in PBE0-D3(BJ) and r²SCAN-D4, by up to 0.11 eV. The relaxed MoO(NH2)2 is taken as the singlet in every method.", "ωB97M-V": 7.18, "PBE0-D3(BJ)": 6.9, "r²SCAN-D4": 6.71, "B2GP-PLYP-D3(BJ)": 6.9, "CCSD(T)": 7.0}], "agreement": {"margin": 0.05, "all methods": {"on_each_member's_sign": {"agree": 3, "disagree": 0}, "on_each_pair's_order": {"agree": 2, "disagree": 0, "too_close_to_tell": 1}}, "PBE0-D3(BJ) against ωB97M-V": {"on_each_member's_sign": {"agree": 3, "disagree": 0}, "on_each_pair's_order": {"agree": 2, "disagree": 0, "too_close_to_tell": 1}, "mean_difference": -0.0333, "mean_absolute_difference_as_percent_of_the_mean_size": 2.0, "mean_absolute_difference_in_changes_between_members_as_percent_of_their_mean_size": 79.2}, "r²SCAN-D4 against ωB97M-V": {"on_each_member's_sign": {"agree": 3, "disagree": 0}, "on_each_pair's_order": {"agree": 2, "disagree": 0, "too_close_to_tell": 1}, "mean_difference": -0.08, "mean_absolute_difference_as_percent_of_the_mean_size": 3.1, "mean_absolute_difference_in_changes_between_members_as_percent_of_their_mean_size": 131.2}, "B2GP-PLYP-D3(BJ) against ωB97M-V": {"on_each_member's_sign": {"agree": 3, "disagree": 0}, "on_each_pair's_order": {"agree": 2, "disagree": 0, "too_close_to_tell": 1}, "mean_difference": -0.137, "mean_absolute_difference_as_percent_of_the_mean_size": 1.8, "mean_absolute_difference_in_changes_between_members_as_percent_of_their_mean_size": 47.9}, "CCSD(T) against ωB97M-V": {"on_each_member's_sign": {"agree": 3, "disagree": 0}, "on_each_pair's_order": {"agree": 2, "disagree": 0, "too_close_to_tell": 1}, "mean_difference": -0.103, "mean_absolute_difference_as_percent_of_the_mean_size": 1.9, "mean_absolute_difference_in_changes_between_members_as_percent_of_their_mean_size": 52.1}}}, {"quantity": "the adiabatic ionisation energy, in eV", "methods_and_checks": ["Single points in PySCF, in a triple-zeta basis with diffuse functions (quadruple zeta for CCSD(T)), on ωB97X-D3(BJ) structures, with a shared spin–orbit shift and, unless the value is vertical, zero-point energy. A member may never have been made. Each ion has the lowest form that any start reached. Other isomers weren't searched for, and may lie lower. The check that follows covers only the members that are marked as within it. On 23 measured adiabatic ionisation energies of transition metals' compounds (small oxides, carbonyls, Cp compounds and three monofluorides), ωB97M-V is off by a mean of 0.22 eV (2.9%), which passes the limit of 5% that was set beforehand, as do its trends."], "members": [{"member": "MoO", "note": "It's within the check. The methods disagree on the spin of MoO⁺: the doublet is lower in ωB97M-V, by up to 0.10 eV. The relaxed MoO⁺ is taken as the quartet in every method.", "ωB97M-V": 7.53, "PBE0-D3(BJ)": 7.63, "r²SCAN-D4": 7.67, "B2GP-PLYP-D3(BJ)": 7.39, "CCSD(T)": 7.41}, {"member": "MoO(NH2)", "ωB97M-V": 7.54, "PBE0-D3(BJ)": 7.64, "r²SCAN-D4": 7.72, "B2GP-PLYP-D3(BJ)": 7.52, "CCSD(T)": 7.66}, {"member": "MoO(NH2)2", "note": "The methods disagree on the spin of MoO(NH2)2: the triplet is lower in PBE0-D3(BJ) and r²SCAN-D4, by up to 0.11 eV. The relaxed MoO(NH2)2 is taken as the singlet in every method.", "ωB97M-V": 7.13, "PBE0-D3(BJ)": 6.86, "r²SCAN-D4": 6.71, "B2GP-PLYP-D3(BJ)": 6.9, "CCSD(T)": 7.02}], "agreement": {"margin": 0.05, "all methods": {"on_each_member's_sign": {"agree": 3, "disagree": 0}, "on_each_pair's_order": {"agree": 2, "disagree": 0, "too_close_to_tell": 1}}, "PBE0-D3(BJ) against ωB97M-V": {"on_each_member's_sign": {"agree": 3, "disagree": 0}, "on_each_pair's_order": {"agree": 2, "disagree": 0, "too_close_to_tell": 1}, "mean_difference": -0.0233, "mean_absolute_difference_as_percent_of_the_mean_size": 2.1, "mean_absolute_difference_in_changes_between_members_as_percent_of_their_mean_size": 90.2}, "r²SCAN-D4 against ωB97M-V": {"on_each_member's_sign": {"agree": 3, "disagree": 0}, "on_each_pair's_order": {"agree": 2, "disagree": 0, "too_close_to_tell": 1}, "mean_difference": -0.0333, "mean_absolute_difference_as_percent_of_the_mean_size": 3.3, "mean_absolute_difference_in_changes_between_members_as_percent_of_their_mean_size": 146.3}, "B2GP-PLYP-D3(BJ) against ωB97M-V": {"on_each_member's_sign": {"agree": 3, "disagree": 0}, "on_each_pair's_order": {"agree": 2, "disagree": 0, "too_close_to_tell": 1}, "mean_difference": -0.13, "mean_absolute_difference_as_percent_of_the_mean_size": 1.8, "mean_absolute_difference_in_changes_between_members_as_percent_of_their_mean_size": 51.2}, "CCSD(T) against ωB97M-V": {"on_each_member's_sign": {"agree": 3, "disagree": 0}, "on_each_pair's_order": {"agree": 2, "disagree": 0, "too_close_to_tell": 1}, "mean_difference": -0.0367, "mean_absolute_difference_as_percent_of_the_mean_size": 1.6, "mean_absolute_difference_in_changes_between_members_as_percent_of_their_mean_size": 58.5}}}, {"quantity": "the adiabatic electron affinity, in eV", "methods_and_checks": ["Single points in PySCF, in a triple-zeta basis with diffuse functions (quadruple zeta for CCSD(T)), on ωB97X-D3(BJ) structures, with a shared spin–orbit shift and, unless the value is vertical, zero-point energy. A member may never have been made. Each ion has the lowest form that any start reached. Other isomers weren't searched for, and may lie lower. The check that follows covers only the members that are marked as within it. On 36 measured adiabatic electron affinities of transition metals' compounds (mostly oxides and carbonyls, with only two halides), ωB97M-V is off by a mean of 0.20 eV (9.8%), which passes the limit of 12% that was set beforehand, as do its trends."], "members": [{"member": "MoO", "note": "It's within the check. The methods disagree on the spin of MoO⁻: the sextet is lower in PBE0-D3(BJ) and r²SCAN-D4, by up to 0.23 eV. The relaxed MoO⁻ is taken as the quartet in every method.", "ωB97M-V": 1.18, "PBE0-D3(BJ)": 0.92, "r²SCAN-D4": 0.88, "B2GP-PLYP-D3(BJ)": 1.05, "CCSD(T)": 1.24}, {"member": "MoO(NH2)", "note": "In the reference determinant of B2GP-PLYP-D3(BJ), MoO(NH2)⁻ is a mixture of spins (⟨S²⟩ is 2.26, against 2.00 for a pure triplet), which makes B2GP-PLYP-D3(BJ) less sure.", "ωB97M-V": 0.94, "PBE0-D3(BJ)": 0.71, "r²SCAN-D4": 0.65, "B2GP-PLYP-D3(BJ)": 0.82, "CCSD(T)": 0.95}, {"member": "MoO(NH2)2", "note": "The methods disagree on the spin of MoO(NH2)2: the triplet is lower in PBE0-D3(BJ) and r²SCAN-D4, by up to 0.11 eV. The relaxed MoO(NH2)2 is taken as the singlet in every method.", "ωB97M-V": 0.91, "PBE0-D3(BJ)": 0.91, "r²SCAN-D4": 0.87, "B2GP-PLYP-D3(BJ)": 0.87, "CCSD(T)": 0.94}], "agreement": {"margin": 0.05, "all methods": {"on_each_member's_sign": {"agree": 3, "disagree": 0}, "on_each_pair's_order": {"agree": 1, "disagree": 0, "too_close_to_tell": 2}}, "PBE0-D3(BJ) against ωB97M-V": {"on_each_member's_sign": {"agree": 3, "disagree": 0}, "on_each_pair's_order": {"agree": 1, "disagree": 0, "too_close_to_tell": 2}, "mean_difference": -0.163, "mean_absolute_difference_as_percent_of_the_mean_size": 16.2, "mean_absolute_difference_in_changes_between_members_as_percent_of_their_mean_size": 96.3}, "r²SCAN-D4 against ωB97M-V": {"on_each_member's_sign": {"agree": 3, "disagree": 0}, "on_each_pair's_order": {"agree": 1, "disagree": 0, "too_close_to_tell": 2}, "mean_difference": -0.21, "mean_absolute_difference_as_percent_of_the_mean_size": 20.8, "mean_absolute_difference_in_changes_between_members_as_percent_of_their_mean_size": 96.3}, "B2GP-PLYP-D3(BJ) against ωB97M-V": {"on_each_member's_sign": {"agree": 3, "disagree": 0}, "on_each_pair's_order": {"agree": 2, "disagree": 0, "too_close_to_tell": 1}, "mean_difference": -0.0967, "mean_absolute_difference_as_percent_of_the_mean_size": 9.6, "mean_absolute_difference_in_changes_between_members_as_percent_of_their_mean_size": 33.3}, "CCSD(T) against ωB97M-V": {"on_each_member's_sign": {"agree": 3, "disagree": 0}, "on_each_pair's_order": {"agree": 2, "disagree": 0, "too_close_to_tell": 1}, "mean_difference": 0.0333, "mean_absolute_difference_as_percent_of_the_mean_size": 3.3, "mean_absolute_difference_in_changes_between_members_as_percent_of_their_mean_size": 18.5}}}, {"quantity": "the peak of the total cross section for ionisation by electrons, in Å²", "methods_and_checks": ["The binary-encounter-Bethe (BEB) model, on PySCF's Hartree–Fock orbitals with its threshold moved to DFT's ionisation energy, or on G₀W₀'s levels from ωB97X-D3(BJ). Both have core potentials beyond Ne. On 1 measured peak cross section of a transition metal's compound, BEB on Hartree–Fock's levels is off by 0.30 Å² (2.0%), but that is too few to judge."], "members": [{"member": "MoO", "BEB on Hartree–Fock's levels": 6.78, "BEB on G₀W₀'s levels": 7.77}, {"member": "MoO(NH2)", "BEB on Hartree–Fock's levels": 8.53, "BEB on G₀W₀'s levels": 10.1}, {"member": "MoO(NH2)2", "note": "The methods disagree on the spin of MoO(NH2)2: the triplet is lower in PBE0-D3(BJ) and r²SCAN-D4, by up to 0.11 eV. The relaxed MoO(NH2)2 is taken as the singlet in every method.", "BEB on Hartree–Fock's levels": 11.4, "BEB on G₀W₀'s levels": 13.1}], "agreement": {"BEB on G₀W₀'s levels against BEB on Hartree–Fock's levels": {"on_each_member's_sign": {"agree": 3, "disagree": 0}, "on_each_pair's_order": {"agree": 3, "disagree": 0}, "mean_difference": 1.42, "mean_absolute_difference_as_percent_of_the_mean_size": 15.9, "mean_absolute_difference_in_changes_between_members_as_percent_of_their_mean_size": 15.4}}}, {"quantity": "the mean static electronic polarisability, in Å³", "methods_and_checks": ["ωB97M-V without its VV10 term, in PySCF, with all electrons in x2c-TZVPPall and diffuse functions. The polarisability is the electronic part alone, from the dipole in small static fields. The check that follows covers only the members that are marked as within it. On 16 measured polarisabilities (of hydrides, halides, three metallocenes and OsO4), ωB97M-V is off by a mean of 0.31 Å³ (3.6%), which passes the limit of 6% that was set beforehand, as do its trends."], "members": [{"member": "MoO", "ωB97M-V": 10.3}, {"member": "MoO(NH2)", "ωB97M-V": 9.18}, {"member": "MoO(NH2)2", "note": "The methods disagree on the spin of MoO(NH2)2: the triplet is lower in PBE0-D3(BJ) and r²SCAN-D4, by up to 0.11 eV. The relaxed MoO(NH2)2 is taken as the singlet in every method.", "ωB97M-V": 9.97}]}]}